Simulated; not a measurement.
{"formula": "CdCr2Se4", "space_group": "Fd-3m", "property": "sound speeds, the Debye temperature, and rough estimates of the thermal conductivity", "method": {"name": "Christoffel's equation for sound, starting from the crystal as relaxed in revPBE", "program": "dft", "run_in": "revPBE", "by_quantity": ["Debye temperature, longitudinal speed of sound, transverse speed of sound: revPBE, from the elastic constants"], "in_general": "The elastic constants, from strained cells in the ground state's own method, give the speeds and the Debye temperature. Cahill's model gives the conductivity of a glass, and Slack's formula a rough one for the crystal, with no scattering calculated and the anharmonicity guessed from Poisson's ratio. In our test on 51 measured crystals, with r²SCAN's elastic constants, Slack's was typically off by a factor of 2.6, either way. The ground state's own program gives the stresses. Our own scripts fit the elastic constants to them, and apply the published formulas."}, "values": {"longitudinal_sound_speed_of_a_polycrystal_in_km/s": 4.17, "shear_sound_speed_of_a_polycrystal_in_km/s": 2.15, "Debye_mean_of_the_sound_speeds_in_km/s": 2.39, "highest_sound_speed_in_any_direction_in_km/s": 4.39, "lowest_sound_speed_in_any_direction_in_km/s": 1.77, "acoustic_impedance_of_a_polycrystal_in_MRayl": 22.4, "Debye_temperature_from_the_elastic_constants_in_K": 248, "least_lattice_thermal_conductivity_at_300_K_by_Cahill's_model_in_W/(m_K)": 0.54, "lattice_thermal_conductivity_at_300_K_by_Slack's_formula_in_W/(m_K)": 1.6}, "structure": {"origin_choice": 2, "cell": {"a": 10.955}, "sites": [["Cd", "8a", 0.125, 0.125, 0.125], ["Cr", "16d", 0.5, 0.5, 0.5], ["Se", "32e", 0.2657, 0.2657, 0.2657]], "relaxed_in": "revPBE", "starting_structure": "a measured one from the Crystallography Open Database"}, "notes_on_the_results": {"notes": ["Sound, from the elastic constants by the DFT code's revPBE: in a polycrystal 4.17 km/s lengthwise and 2.15 in shear, from a bulk modulus of 60.7 GPa, a shear modulus of 24.8 GPa and a density of 5.38 g/cm³. Its acoustic impedance is 22.4 MRayl.", "The three waves' speeds in km/s are 3.93, 2.44 and 2.44 along a. Over all directions they range from 1.77 to 4.39.", "Debye temperature: 248 K, from a mean speed of 2.39 km/s, which is over the single crystal's directions and weights the slowest waves most.", "Cahill's model gives 0.54 W/(m K) at 300 K for the conductivity that its lattice would have as a glass, which is roughly the least that it could have.", "Slack's formula gives 1.6 W/(m K) at 300 K, for 14 atoms in the primitive cell and a Grüneisen parameter of 1.91, which is only guessed from Poisson's ratio, 0.32. No scattering of phonons was calculated."]}, "run_times": {"this_calculation": ["revPBE relaxation in a fixed cell for the elastic constants, 3 runs (14 atoms, 6×6×6 k-mesh, spin-polarised): from 27 s (1 step) to 2.8 min (4 steps) on 16 vCPUs (Intel Xeon), summing to 4.7 min."]}}